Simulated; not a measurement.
{"formula": "Ti2WRu", "space_group": "P4/mmm", "property": "orbital make-up of the electronic states", "method": {"name": "r²SCAN, with Löwdin's projections of the states", "program": "our DFT code", "known_error": "In our tests on 61 crystals, our DFT code and VASP agreed within 0.05 eV on a centre and 1 point on a share nine times in ten, but another choice of orbitals often changes a share by 10 to 60% of itself, and typically moves a centre by 0.1 eV, or by 0.3 for an early metal's d and 0.7 for a metal's p."}, "notes": ["Our DFT code projects the states on free atoms' orbitals, made orthogonal by Löwdin's method, and our own script averages over energy, so counts and shares are approximate.", "A shell's centre is the mean energy of the middle 80% of its filled states, over all its element's atoms, and its marks are the means around their 10% and 90% points. Its count includes its share of the bonds, so a formally empty shell has one too.", "Energies are from the Fermi level, and states are counted down to −12 eV, or −17 for Ti 3d and W 5d. A shell may have gaps between its marks, so its centre is a mean and needn't be a level. Weight in a distant band can pull a mark far out, and the centre too.", "Densities of states are of both spins, and are converged to about 5%, except beside narrow peaks and in dips. Those at the Fermi level are averaged over about 0.1 eV, so beside a steep edge they take in its tail.", "The rest of the states lies in shells that aren't named, such as most elements' outer s, or in no orbital, as between the atoms. Most metals' empty p shells aren't projected on, so their neighbours' counts and shares take in part of that weight.", "These states are calculated without spin–orbit coupling, which would split W 5d."], "structure": {"cell": {"a": 3.088, "c": 6.343}, "sites": [["Ti", "2g", 0, 0, 0.2589], ["W", "1c", 0.5, 0.5, 0], ["Ru", "1d", 0.5, 0.5, 0.5]], "relaxed_in": "r²SCAN", "starting_structure": "a calculated one from the Alexandria database"}, "values": {"filled_shells": {"Ti 3d": {"electrons_per_atom": 2.8, "centre_eV": -1.85, "lower_mark_eV": -3.8, "upper_mark_eV": -0.3}, "W 5d": {"electrons_per_atom": 5.1, "centre_eV": -1.87, "lower_mark_eV": -3.7, "upper_mark_eV": -0.4}, "Ru 4d": {"electrons_per_atom": 7.4, "centre_eV": -2.57, "lower_mark_eV": -4.0, "upper_mark_eV": -1.1}}, "states_at_the_fermi_level_per_eV_per_atom": 0.72, "mean_states_per_eV_per_atom_in_ranges_from_the_fermi_level": {"−1.5 to 0 eV": 1.15, "−0.3 to 0 eV": 0.93, "0 to 0.3 eV": 0.61, "0 to 1.5 eV": 0.52}, "shares_at_the_fermi_level_percent": {"Ti 3d": 42, "W 5d": 29, "Ru 4d": 10, "the rest": 19}, "states_at_the_fermi_level_per_eV_per_atom_of_its_element": {"Ti 3d": 0.6, "W 5d": 0.82, "Ru 4d": 0.28}}, "ground_state": {"method": "r²SCAN", "program": "our DFT code", "energy_above_hull_meV_per_atom": 81, "magnetic_order": "none"}, "notes_on_the_results": {"notes": ["Within 1.5 eV of the Fermi level the density of states, per eV and atom and averaged over about 0.1 eV, is highest (1.30) at −0.40 eV. Within 1.5 eV of the Fermi level it is lowest (0.27) at +1.00 eV."]}, "run_times": {"this_property": ["Our DFT code, r²SCAN single point with density of states (4 atoms, 864 k-points, 4,851-point k-mesh for the density of states): 18 s on 4 vCPUs (AMD EPYC)."]}}